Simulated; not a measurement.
{"formula": "Zr0.75Hf0.25Ge2", "space_group": "Cmcm", "property": "random alloy", "of": {"alloy": "Zr1-xHfxGe2", "x": 0.25}, "method": {"name": "r²SCAN on a special quasirandom cell of 60 atoms, at 0 K and without the entropy of mixing", "program": "The DFT code, and icet 4.0 for the arrangement", "known_error": "We have no test on such alloys, and in our tests on eight alloys of two metals, the mixing energy missed the measured or fitted one by 17 meV per atom on average, and by 48 in Cu–Au."}, "notes": ["Neither end member was found to have moments, and the cell was calculated without spin.", "The distances are means over each shared site's 10 nearest atoms.", "The formation energy is relative to hcp Hf, ω-Zr (lower in r²SCAN than its usual form) and diamond Ge."], "structure": {"cell": {"a": 3.806, "b": 15.175, "c": 3.768}, "sites": [[{"Zr": 0.75, "Hf": 0.25}, "4c", 0, 0.1061, 0.25], ["Ge", "4c", 0, 0.442, 0.25], ["Ge", "4c", 0, 0.7497, 0.25]], "relaxed_in": "r²SCAN", "starting_structure": "one between the relaxed ZrGe2 and HfGe2, both begun in the structure of ZrGe2, which is a measured one from the Crystallography Open Database"}, "values": {"mixing_energy_meV_per_atom": -0.2, "interaction_parameter_eV_per_shared_site": -0.003, "formation_energy_eV_per_atom": -0.589, "density_g_per_cm3": 7.88, "volume_Å3_per_atom": 18.14, "volume_above_vegards_law_percent": 0.0, "mean_nearest_neighbour_distances_Å": {"Zr–Ge": 2.9, "Hf–Ge": 2.89}}, "ground_state": {"method": "r²SCAN", "program": "dft", "energy_above_hull_meV_per_atom": 0}, "notes_on_the_results": {"notes": ["The mixing energy takes the end members on the cell's own k-points, and would be −0.2 meV per atom with them on their usual meshes. In our tests on small cells of metals, the k-points left errors of up to 4 meV per atom in the mixing energy.", "The structure is the supercell's average, in ZrGe2's symmetry, and the atoms lie up to 0.03 Å from its sites. A learned potential took the relaxation's first steps, and DFT finished it."]}, "run_times": {"this_property": ["r²SCAN single point, 5 runs (6 atoms): from 6 s (270 k-points, light settings) to 12 s (800 k-points) on 4 vCPUs (AMD EPYC), summing to 43 s.", "r²SCAN relaxation (6 atoms, 360 k-points, 6 steps): 14 s on 4 vCPUs (AMD EPYC).", "r²SCAN single point with band energies, 2 runs (6 atoms, 432 k-points): 8 s (bands at 302 k-points) and 11 s (bands at 1,074 k-points) on 16 vCPUs (AMD EPYC).", "r²SCAN single point with band energies, 2 runs (6 atoms, 432 k-points): 6 s (bands at 24 k-points) and 6 s (bands at 18 k-points) on 4 vCPUs (AMD EPYC).", "The learned potential PET-MAD, first guess at the structure, which DFT may not use (6 atoms): 14 s on 4 vCPUs (AMD EPYC).", "r²SCAN single point, 6 runs (6 atoms): from 7 s (100 k-points, spin-polarised) to 21 s (800 k-points) on 4 vCPUs (AMD EPYC), summing to 83 s.", "r²SCAN single point (60 atoms, 80 k-points): 3.0 min on 16 vCPUs (AMD EPYC).", "r²SCAN relaxation (6 atoms, 384 k-points, 5 steps): 21 s on 4 vCPUs (AMD EPYC).", "r²SCAN relaxation, 2 runs (5 steps): 11 s (6 atoms, 800 k-points) and 2.7 min (60 atoms, 36 k-points) on 16 vCPUs (AMD EPYC).", "r²SCAN single point with band energies (6 atoms, 448 k-points, bands at 330 k-points): 9 s on 16 vCPUs (AMD EPYC).", "The learned potential PET-MAD, relaxations of the shaken end members, with the choice of their supercell, 2 runs: 34 s (60 atoms) and 47 s (90 atoms) on 4 vCPUs (AMD EPYC).", "HSE06 single point with band energies, 2 runs (6 atoms, 189 k-points, bands at 9 k-points): 21 to 23 s each on 16 vCPUs (AMD EPYC).", "icet and the learned potential PET-MAD, search for a special quasirandom structure, and its relaxation to start DFT from (60 atoms): 26 s on 4 vCPUs (AMD EPYC).", "Together these used 2.2 vCPU-hours.", "Its runs, timed or not, include those on its pure end members."]}}